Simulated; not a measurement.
{"series": "Core levels of the products of the adsorption of compounds of Al on bare Rh(111)", "what_changes": "the ligands", "about": "These values are gathered from the members' own records, and the series may have further members that aren't given here. A pair of members is compared in the methods that have both. The methods disagree on it if two put it in opposite orders, each by more than any stated margin, and it's otherwise too close to tell if one is within that margin. Signs are counted likewise. A percentage is null where the mean size is within the margin. Agreement between methods doesn't show that they're right.", "quantities": [{"quantity": "Al 2p3/2 binding energy from the Fermi level, in eV", "methods_and_checks": ["Plane-wave PAW DFT in VASP 6.6.1, as the difference of total energies with and without a core hole, corrected on a surface for the hole's periodic images. Each functional takes the same structure, which r²SCAN+rVV10 in our DFT code relaxed, mostly from a learned potential's proposal. Each element's binding energies are tied to one measured line, so the functionals' agreement on their size shows little, and it's their changes between members that test them. The runs have a frozen core, and on our test molecules r²SCAN's 2p shifts of Al, Si, P and S were on average 6 to 7% larger than all-electron PySCF's, by up to 0.6 eV, and some metals' were off by as large a share or more. A small shift whose initial- and final-state parts nearly cancel can be off by a larger one. A member with unlike atoms of an element gives the sort that its note names. Unless the quantity names an element, that atom can be of another element from one member to the next, as the one that binds comes first. Outside metals each face has its own zero, its vacuum level, so a change of binding energy between faces includes that of their potentials, and spectra wouldn't show it as it stands. Members can differ in their site and coverage, and their own records have the known errors."], "members": [{"member": "AlCl3", "note": "2p3/2 of Al in AlCl2, bonded to 2 Cl, and to 3 Rh of the surface; its sort is unchecked against measurements", "r²SCAN": 73.23, "RPBE": 73.21, "PBEsol": 73.15}, {"member": "AlHMe2", "note": "2p3/2 of Al in C2H6Al, bonded to 2 C, and to 3 Rh of the surface; its sort is unchecked against measurements", "r²SCAN": 72.4, "RPBE": 72.45, "PBEsol": 72.42}, {"member": "AlMe2Cl", "note": "2p3/2 of Al in CH3AlCl, bonded to C and Cl, and to 3 Rh of the surface; its sort is unchecked against measurements", "r²SCAN": 72.62, "RPBE": 72.65, "PBEsol": 72.6}, {"member": "AlMe2(OiPr)", "note": "2p3/2 of Al in C4H10AlO, bonded to O and C, and to 2 Rh of the surface; its sort is unchecked against measurements", "r²SCAN": 72.34, "RPBE": 72.4, "PBEsol": 72.36}], "agreement": {"margin": 0.1, "all methods": {"on_each_member's_sign": {"agree": 4, "disagree": 0}, "on_each_pair's_order": {"agree": 5, "disagree": 0, "too_close_to_tell": 1}}, "RPBE against r²SCAN": {"on_each_member's_sign": {"agree": 4, "disagree": 0}, "on_each_pair's_order": {"agree": 5, "disagree": 0, "too_close_to_tell": 1}, "mean_difference": 0.03, "mean_absolute_difference_as_percent_of_the_mean_size": 0.1, "mean_absolute_difference_in_changes_between_members_as_percent_of_their_mean_size": 9.0}, "PBEsol against r²SCAN": {"on_each_member's_sign": {"agree": 4, "disagree": 0}, "on_each_pair's_order": {"agree": 5, "disagree": 0, "too_close_to_tell": 1}, "mean_difference": -0.015, "mean_absolute_difference_as_percent_of_the_mean_size": 0.0, "mean_absolute_difference_in_changes_between_members_as_percent_of_their_mean_size": 11.8}}}, {"quantity": "shift of the named atom's line from the free molecule's, in eV", "methods_and_checks": ["Plane-wave PAW DFT in VASP 6.6.1, as the difference of total energies with and without a core hole, corrected on a surface for the hole's periodic images. Each functional takes the same structure, which r²SCAN+rVV10 in our DFT code relaxed, mostly from a learned potential's proposal. Each element's binding energies are tied to one measured line, so the functionals' agreement on their size shows little, and it's their changes between members that test them. The runs have a frozen core, and on our test molecules r²SCAN's 2p shifts of Al, Si, P and S were on average 6 to 7% larger than all-electron PySCF's, by up to 0.6 eV, and some metals' were off by as large a share or more. A small shift whose initial- and final-state parts nearly cancel can be off by a larger one. A member with unlike atoms of an element gives the sort that its note names. Unless the quantity names an element, that atom can be of another element from one member to the next, as the one that binds comes first. Outside metals each face has its own zero, its vacuum level, so a change of binding energy between faces includes that of their potentials, and spectra wouldn't show it as it stands. Members can differ in their site and coverage, and their own records have the known errors."], "members": [{"member": "AlCl3", "note": "2p3/2 of Al in AlCl2, bonded to 2 Cl, and to 3 Rh of the surface; counted from free AlCl3's Al bonded to 3 Cl; its sort is unchecked against measurements", "r²SCAN": -4.28, "RPBE": -4.21, "PBEsol": -3.96}, {"member": "AlHMe2", "note": "2p3/2 of Al in C2H6Al, bonded to 2 C, and to 3 Rh of the surface; counted from free AlHMe2's Al bonded to H and 2 C; its sort is unchecked against measurements", "r²SCAN": -2.27, "RPBE": -2.33, "PBEsol": -2.07}, {"member": "AlMe2Cl", "note": "2p3/2 of Al in CH3AlCl, bonded to C and Cl, and to 3 Rh of the surface; counted from free AlMe2Cl's Al bonded to 2 C and Cl; its sort is unchecked against measurements", "r²SCAN": -2.7, "RPBE": -2.71, "PBEsol": -2.48}, {"member": "AlMe2(OiPr)", "note": "2p3/2 of Al in C4H10AlO, bonded to O and C, and to 2 Rh of the surface; counted from free AlMe2(OiPr)'s Al bonded to O and 2 C; its sort is unchecked against measurements", "r²SCAN": -1.97, "RPBE": -1.97, "PBEsol": -1.72}], "agreement": {"margin": 0.1, "all methods": {"on_each_member's_sign": {"agree": 4, "disagree": 0}, "on_each_pair's_order": {"agree": 6, "disagree": 0}}, "RPBE against r²SCAN": {"on_each_member's_sign": {"agree": 4, "disagree": 0}, "on_each_pair's_order": {"agree": 6, "disagree": 0}, "mean_difference": 0.0, "mean_absolute_difference_as_percent_of_the_mean_size": 1.2, "mean_absolute_difference_in_changes_between_members_as_percent_of_their_mean_size": 5.4}, "PBEsol against r²SCAN": {"on_each_member's_sign": {"agree": 4, "disagree": 0}, "on_each_pair's_order": {"agree": 6, "disagree": 0}, "mean_difference": 0.248, "mean_absolute_difference_as_percent_of_the_mean_size": 8.8, "mean_absolute_difference_in_changes_between_members_as_percent_of_their_mean_size": 5.3}}}, {"quantity": "Cl 2p3/2 binding energy from the Fermi level, in eV", "methods_and_checks": ["Plane-wave PAW DFT in VASP 6.6.1, as the difference of total energies with and without a core hole, corrected on a surface for the hole's periodic images. Each functional takes the same structure, which r²SCAN+rVV10 in our DFT code relaxed, mostly from a learned potential's proposal. Each element's binding energies are tied to one measured line, so the functionals' agreement on their size shows little, and it's their changes between members that test them. The runs have a frozen core, and on our test molecules r²SCAN's 2p shifts of Al, Si, P and S were on average 6 to 7% larger than all-electron PySCF's, by up to 0.6 eV, and some metals' were off by as large a share or more. A small shift whose initial- and final-state parts nearly cancel can be off by a larger one. A member with unlike atoms of an element gives the sort that its note names. Unless the quantity names an element, that atom can be of another element from one member to the next, as the one that binds comes first. Outside metals each face has its own zero, its vacuum level, so a change of binding energy between faces includes that of their potentials, and spectra wouldn't show it as it stands. Members can differ in their site and coverage, and their own records have the known errors."], "members": [{"member": "AlCl3", "note": "2p3/2 of Cl, bonded to 3 Rh of the surface; its sort is unchecked against measurements", "r²SCAN": 198.74, "RPBE": 198.81, "PBEsol": 198.87}, {"member": "AlMe2Cl", "note": "2p3/2 of Cl in CH3AlCl, bonded to Al, and to Rh of the surface; its sort is unchecked against measurements", "r²SCAN": 198.52, "RPBE": 198.54, "PBEsol": 198.52}], "agreement": {"margin": 0.1, "all methods": {"on_each_member's_sign": {"agree": 2, "disagree": 0}, "on_each_pair's_order": {"agree": 1, "disagree": 0}}, "RPBE against r²SCAN": {"on_each_member's_sign": {"agree": 2, "disagree": 0}, "on_each_pair's_order": {"agree": 1, "disagree": 0}, "mean_difference": 0.045, "mean_absolute_difference_as_percent_of_the_mean_size": 0.0, "mean_absolute_difference_in_changes_between_members_as_percent_of_their_mean_size": 22.7}, "PBEsol against r²SCAN": {"on_each_member's_sign": {"agree": 2, "disagree": 0}, "on_each_pair's_order": {"agree": 1, "disagree": 0}, "mean_difference": 0.065, "mean_absolute_difference_as_percent_of_the_mean_size": 0.0, "mean_absolute_difference_in_changes_between_members_as_percent_of_their_mean_size": 59.1}}}, {"quantity": "shift from the substrate's own line, of a surface atom that the species has changed, in eV", "methods_and_checks": ["Plane-wave PAW DFT in VASP 6.6.1, as the difference of total energies with and without a core hole, corrected on a surface for the hole's periodic images. Each functional takes the same structure, which r²SCAN+rVV10 in our DFT code relaxed, mostly from a learned potential's proposal. Each element's binding energies are tied to one measured line, so the functionals' agreement on their size shows little, and it's their changes between members that test them. The runs have a frozen core, and on our test molecules r²SCAN's 2p shifts of Al, Si, P and S were on average 6 to 7% larger than all-electron PySCF's, by up to 0.6 eV, and some metals' were off by as large a share or more. A small shift whose initial- and final-state parts nearly cancel can be off by a larger one. A member with unlike atoms of an element gives the sort that its note names. Unless the quantity names an element, that atom can be of another element from one member to the next, as the one that binds comes first. Outside metals each face has its own zero, its vacuum level, so a change of binding energy between faces includes that of their potentials, and spectra wouldn't show it as it stands. Members can differ in their site and coverage, and their own records have the known errors."], "members": [{"member": "AlCl3", "note": "3d5/2 of surface Rh bonded to 9 Rh, and to Al of the species; its sort is unchecked against measurements", "r²SCAN": -0.3, "RPBE": -0.32, "PBEsol": -0.34}, {"member": "AlHMe2", "note": "3d5/2 of surface Rh bonded to 9 Rh, and to C and Al of the species; its sort is unchecked against measurements", "r²SCAN": 0.0, "RPBE": -0.05, "PBEsol": -0.09}, {"member": "AlMe2Cl", "note": "3d5/2 of surface Rh bonded to 9 Rh, and to C and Al of the species; its sort is unchecked against measurements", "r²SCAN": -0.05, "RPBE": -0.09, "PBEsol": -0.13}, {"member": "AlMe2(OiPr)", "note": "3d5/2 of surface Rh bonded to 9 Rh, and to O of the species; its sort is unchecked against measurements", "r²SCAN": -0.14, "RPBE": -0.17, "PBEsol": -0.16}], "agreement": {"margin": 0.1, "all methods": {"on_each_member's_sign": {"agree": 2, "disagree": 0, "too_close_to_tell": 2}, "on_each_pair's_order": {"agree": 3, "disagree": 0, "too_close_to_tell": 3}}, "RPBE against r²SCAN": {"on_each_member's_sign": {"agree": 2, "disagree": 0, "too_close_to_tell": 2}, "on_each_pair's_order": {"agree": 4, "disagree": 0, "too_close_to_tell": 2}, "mean_difference": -0.035, "mean_absolute_difference_as_percent_of_the_mean_size": 28.6, "mean_absolute_difference_in_changes_between_members_as_percent_of_their_mean_size": 10.1}, "PBEsol against r²SCAN": {"on_each_member's_sign": {"agree": 2, "disagree": 0, "too_close_to_tell": 2}, "on_each_pair's_order": {"agree": 3, "disagree": 0, "too_close_to_tell": 3}, "mean_difference": -0.0575, "mean_absolute_difference_as_percent_of_the_mean_size": 46.9, "mean_absolute_difference_in_changes_between_members_as_percent_of_their_mean_size": 25.3}}}, {"quantity": "C 1s binding energy from the Fermi level, in eV", "methods_and_checks": ["Plane-wave PAW DFT in VASP 6.6.1, as the difference of total energies with and without a core hole, corrected on a surface for the hole's periodic images. Each functional takes the same structure, which r²SCAN+rVV10 in our DFT code relaxed, mostly from a learned potential's proposal. Each element's binding energies are tied to one measured line, so the functionals' agreement on their size shows little, and it's their changes between members that test them. The runs have a frozen core, and on our test molecules r²SCAN's 2p shifts of Al, Si, P and S were on average 6 to 7% larger than all-electron PySCF's, by up to 0.6 eV, and some metals' were off by as large a share or more. A small shift whose initial- and final-state parts nearly cancel can be off by a larger one. A member with unlike atoms of an element gives the sort that its note names. Unless the quantity names an element, that atom can be of another element from one member to the next, as the one that binds comes first. Outside metals each face has its own zero, its vacuum level, so a change of binding energy between faces includes that of their potentials, and spectra wouldn't show it as it stands. Members can differ in their site and coverage, and their own records have the known errors."], "members": [{"member": "AlHMe2", "note": "1s of C in C2H6Al, bonded to 3 H and Al, and to Rh of the surface; its sort is unchecked against measurements", "r²SCAN": 283.46, "RPBE": 283.51, "PBEsol": 283.51}, {"member": "AlMe2Cl", "note": "1s of C in CH3, bonded to 3 H, and to 2 Rh of the surface; its sort is unchecked against measurements", "r²SCAN": 283.8, "RPBE": 283.86, "PBEsol": 283.9}, {"member": "AlMe2(OiPr)", "note": "1s of C in CH3, bonded to 3 H, and to 3 Rh of the surface; its sort is unchecked against measurements", "r²SCAN": 284.08, "RPBE": 284.16, "PBEsol": 284.21}], "agreement": {"margin": 0.1, "all methods": {"on_each_member's_sign": {"agree": 3, "disagree": 0}, "on_each_pair's_order": {"agree": 3, "disagree": 0}}, "RPBE against r²SCAN": {"on_each_member's_sign": {"agree": 3, "disagree": 0}, "on_each_pair's_order": {"agree": 3, "disagree": 0}, "mean_difference": 0.0633, "mean_absolute_difference_as_percent_of_the_mean_size": 0.0, "mean_absolute_difference_in_changes_between_members_as_percent_of_their_mean_size": 4.8}, "PBEsol against r²SCAN": {"on_each_member's_sign": {"agree": 3, "disagree": 0}, "on_each_pair's_order": {"agree": 3, "disagree": 0}, "mean_difference": 0.0933, "mean_absolute_difference_as_percent_of_the_mean_size": 0.0, "mean_absolute_difference_in_changes_between_members_as_percent_of_their_mean_size": 12.9}}}]}